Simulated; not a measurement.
{"formula": "Ca3La3(BO3)5", "space_group": "P6_3mc", "property": "phonon spectrum", "method": {"name": "harmonic phonons by finite displacements in r²SCAN", "program": "The DFT code for the forces and phonopy 4.13 for the interpolation, with our own scripts for the force constants and sums", "known_error": "In our tests of r²SCAN on insulators without moments, the highest optical frequency at Γ, without any longitudinal shift, was typically 1.3% from the measured one (91 crystals) and the entropy at 298 K 1.2% (62), with nine in ten within about 6 and 4%, but one soft polar mode was 30% too low."}, "notes": ["The force constants are from frozen waves at 4 distinct wavevectors, on a superlattice that is at least 12 Å across.", "The LO–TO splitting is from Born charges and ε∞ found by perturbation theory with r²SCAN.", "The optical frequencies at Γ are without the shift of the longitudinal modes.", "The sums over the modes are given whether or not the crystal survives to each temperature, and leave out anharmonicity and thermal expansion.", "An instability between the calculated wavevectors could be missed, as could a weak one to a uniform strain.", "The Debye temperature is that of a Debye spectrum with the same mean frequency, and can lie far from the usual one, which rests on the sound waves.", "The dispersion's lines are in the reciprocal axes of the conventional cell, and run from Γ up to the wave that doubles the primitive cell. A point with * is interpolated, which is least sure for the lowest branches, and can make a real mode imaginary. At ζ = 0 the longitudinal modes have their shift for that direction. Only the lowest and the highest modes are listed, and … stands for the rest.", "The remaining notes are on the crystal's structure and ground state.", "The gap in r²SCAN is typically 20 to 30% too narrow, by our tests."], "values": {"has_imaginary_modes": false, "highest_frequency_cm-1": 1375, "optical_frequencies_at_gamma_cm-1": [90, 90, 91, 91, 96, 96, 100, 100, 106, 106, 110, 128, 137, 139, 139, 140, 144, 153, 153, 154, 156, 156, 158, 158, 159, 159, 159, 160, 179, 179, 188, 188, 193, 196, 199, 199, 202, 203, 203, 207, 212, 212, 213, 213, 218, 222, 222, 232, 241, 243, 244, 244, 247, 247, 248, 252, 252, 254, 254, 257, 260, 260, 261, 278, 278, 278, 279, 280, 280, 289, 289, 293, 297, 297, 302, 302, 306, 315, 331, 331, 339, 339, 342, 351, 351, 361, 361, 365, 374, 374, 381, 391, 391, 565, 565, 573, 573, 585, 585, 587, 587, 593, 606, 611, 611, 616, 616, 625, 637, 637, 637, 651, 651, 706, 706, 707, 707, 720, 722, 729, 741, 744, 772, 907, 909, 929, 933, 933, 933, 935, 935, 940, 948, 1196, 1196, 1201, 1201, 1220, 1233, 1234, 1234, 1265, 1265, 1292, 1292, 1301, 1301, 1305, 1315, 1315, 1317, 1317, 1341], "highest_longitudinal_frequency_at_gamma_cm-1": 1375, "frequencies_at_zone_boundary_cm-1": {"M": [55, 58, 63, 75, 78, 85, 86, 92, 92, 113, 115, 115, 117, 123, 125, 128, 139, 139, 140, 141, 146, 151, 152, 154, 156, 157, 159, 164, 174, 177, 180, 183, 185, 190, 192, 193, 195, 197, 203, 204, 204, 205, 208, 215, 217, 217, 218, 219, 222, 224, 229, 230, 231, 233, 234, 241, 243, 244, 245, 253, 255, 264, 266, 267, 269, 271, 271, 272, 276, 277, 278, 282, 291, 291, 293, 295, 300, 304, 307, 308, 325, 328, 331, 342, 343, 344, 349, 351, 356, 362, 368, 373, 377, 397, 405, 417, 566, 568, 570, 572, 584, 584, 587, 588, 603, 607, 611, 612, 613, 614, 628, 631, 638, 642, 650, 654, 706, 707, 711, 718, 722, 723, 732, 741, 741, 772, 908, 908, 927, 932, 933, 935, 935, 940, 940, 943, 1197, 1201, 1205, 1209, 1226, 1229, 1235, 1252, 1265, 1271, 1279, 1291, 1297, 1300, 1305, 1312, 1320, 1329, 1342, 1365], "A": [71, 71, 71, 71, 101, 101, 101, 101, 112, 112, 113, 113, 119, 119, 119, 119, 137, 137, 143, 143, 147, 147, 147, 147, 163, 163, 169, 169, 169, 169, 180, 180, 187, 187, 187, 187, 199, 199, 199, 199, 203, 203, 220, 220, 221, 221, 221, 221, 223, 223, 230, 230, 230, 230, 242, 242, 245, 245, 245, 245, 263, 263, 267, 267, 267, 267, 280, 280, 280, 280, 286, 286, 302, 302, 302, 302, 304, 304, 321, 321, 325, 325, 325, 325, 358, 358, 358, 358, 360, 360, 363, 363, 378, 378, 378, 378, 575, 575, 575, 575, 586, 586, 586, 586, 596, 596, 602, 602, 602, 602, 631, 631, 645, 645, 645, 645, 707, 707, 707, 707, 717, 717, 748, 748, 759, 759, 907, 907, 932, 932, 935, 935, 935, 935, 944, 944, 1196, 1196, 1196, 1196, 1226, 1226, 1249, 1249, 1249, 1249, 1283, 1283, 1283, 1283, 1330, 1330, 1330, 1330, 1362, 1362], "L": [74, 74, 88, 88, 96, 96, 103, 103, 104, 104, 110, 110, 125, 125, 126, 126, 140, 140, 142, 142, 156, 156, 158, 158, 161, 161, 168, 168, 178, 178, 183, 183, 183, 183, 193, 193, 196, 196, 198, 198, 207, 207, 210, 210, 213, 213, 218, 218, 224, 224, 230, 230, 231, 231, 237, 237, 241, 241, 248, 248, 255, 255, 269, 269, 271, 271, 278, 278, 285, 285, 292, 292, 293, 293, 305, 305, 305, 305, 315, 315, 328, 328, 337, 337, 339, 339, 351, 351, 362, 362, 369, 369, 377, 377, 382, 382, 577, 577, 577, 577, 584, 584, 587, 587, 591, 591, 602, 602, 602, 602, 631, 631, 646, 646, 647, 647, 707, 707, 711, 711, 715, 715, 749, 749, 757, 757, 907, 907, 930, 930, 935, 935, 938, 938, 942, 942, 1196, 1196, 1202, 1202, 1229, 1229, 1247, 1247, 1251, 1251, 1281, 1281, 1283, 1283, 1327, 1327, 1330, 1330, 1365, 1365]}, "dispersion_cm-1": {"(ζ, 0, 0)": {"ζ = 0": [0, 0, 0, 90, 90, 91, 91, 96, 96, 100, 105, 106, 106, 110, 128, 137, 139, 139, 140, 144, "…", 1305, 1315, 1317, 1317, 1341, 1367], "ζ = 1/4*": [31, 34, 59, 83, 84, 86, 91, 91, 95, 104, 108, 112, 113, 113, 129, "…", 1312, 1318, 1325, 1341, 1366], "ζ = 1/2": [55, 58, 63, 75, 78, 85, 86, 92, 92, 113, 115, 115, 117, 123, 125, "…", 1312, 1320, 1329, 1342, 1365]}, "(ζ, ζ, 0)": {"ζ = 0": [0, 0, 0, 90, 90, 91, 91, 96, 96, 100, 105, 106, 106, 110, 128, 137, 139, 139, 140, 144, "…", 1305, 1315, 1317, 1317, 1341, 1367], "ζ = 1/3*": [65, 65, 65, 70, 70, 74, 91, 91, 102, 114, 114, 118, 118, 125, 125, 125, 138, 140, 142, 142, 147, 147, 154, "…", 1300, 1300, 1300, 1315, 1323, 1323, 1356, 1356], "ζ = 1/2": [55, 58, 63, 75, 78, 85, 86, 92, 92, 113, 115, 115, 117, 123, 125, "…", 1312, 1320, 1329, 1342, 1365]}, "(0, 0, ζ)": {"ζ = 0": [0, 0, 0, 90, 90, 91, 91, 96, 96, 100, 100, 106, 106, 110, 128, 137, 139, 139, 140, 144, 153, 153, 156, 156, "…", 1301, 1301, 1315, 1315, 1317, 1317, 1341, 1375], "ζ = 1/4*": [42, 42, 81, 83, 83, 93, 93, 102, 102, 103, 103, 113, 113, 114, 133, 133, 135, 135, 138, 144, 148, 148, "…", 1294, 1294, 1323, 1323, 1325, 1325, 1348, 1371], "ζ = 1/2": [71, 71, 71, 71, 101, 101, 101, 101, 112, 112, 113, 113, 119, 119, 119, 119, 137, 137, 143, 143, 147, 147, 147, 147, 163, 163, 169, 169, 169, 169, 180, 180, 187, 187, 187, 187, 199, 199, 199, 199, 203, 203, 220, 220, "…", 1226, 1226, 1249, 1249, 1249, 1249, 1283, 1283, 1283, 1283, 1330, 1330, 1330, 1330, 1362, 1362]}}, "density_of_states": {"bin_width_cm-1": 100, "percent_of_modes": [5, 20, 23, 13, 0, 6, 7, 6, 0, 6, 0, 1, 7, 4]}, "mean_frequency_cm-1": 485, "mean_frequency_by_element_cm-1": {"Ca": 244, "La": 132, "B": 892, "O": 469}, "debye_temperature_of_the_mean_frequency_K": 931, "widest_gap_cm-1": 248, "branch_groups": [{"branches": 96, "range_cm-1": [0, 426], "kinetic_energy_percent": {"O": 56, "La": 19, "Ca": 19}}, {"branches": 14, "range_cm-1": [565, 616], "kinetic_energy_percent": {"O": 90}}, {"branches": 6, "range_cm-1": [625, 655], "kinetic_energy_percent": {"O": 92}}, {"branches": 10, "range_cm-1": [706, 772], "kinetic_energy_percent": {"B": 74, "O": 26}}, {"branches": 2, "range_cm-1": [907, 909], "kinetic_energy_percent": {"O": 100}}, {"branches": 8, "range_cm-1": [927, 948], "kinetic_energy_percent": {"O": 99}}, {"branches": 18, "range_cm-1": [1196, 1332], "kinetic_energy_percent": {"B": 74, "O": 26}}, {"branches": 2, "range_cm-1": [1341, 1375], "kinetic_energy_percent": {"B": 72, "O": 28}}], "zero_point_energy_meV_per_atom": 90.3, "vibrational_free_energy_meV_per_atom": {"50 K": 90, "100 K": 89, "200 K": 81, "298 K": 66, "600 K": -11, "1000 K": -164}, "vibrational_entropy_J_per_K_mol_atoms": {"50 K": 0.9, "100 K": 4.2, "200 K": 11.4, "298 K": 17.4, "600 K": 30.8, "1000 K": 42.4}, "isochoric_heat_capacity_J_per_K_mol_atoms": {"50 K": 2.4, "100 K": 7.3, "200 K": 13.4, "298 K": 16.7, "600 K": 21.5, "1000 K": 23.5}, "isochoric_specific_heat_at_298_K_J_per_g_K": 0.522, "mean_on_site_force_constant_N_per_m": {"Ca": 160, "La": 182, "B": 614, "O": 301}, "rms_displacement_along_one_axis_at_298_K_Å": {"Ca": 0.074, "La": 0.071, "B": 0.074, "O": 0.089}, "rms_displacement_along_one_axis_at_0_K_Å": {"Ca": 0.045, "La": 0.033, "B": 0.052, "O": 0.059}, "rms_displacement_by_axis_at_298_K_Å": {"Ca": {"c": 0.077, "perpendicular to c": 0.072}, "La": {"c": 0.068, "perpendicular to c": 0.072}, "B": {"c": 0.076, "perpendicular to c": 0.073}, "O": {"c": 0.094, "perpendicular to c": 0.087}}}, "structure": {"cell": {"a": 10.52, "c": 6.393}, "sites": [["Ca", "6c", 0.473, 0.527, 0], ["La", "6c", 0.1563, 0.8437, 0.3202], ["B", "2a", 0, 0, 0.4852], ["B", "2b", "1/3", "2/3", 0.3355], ["B", "6c", 0.1989, 0.8011, 0.7863], ["O", "6c", 0.0754, 0.9246, 0.9786], ["O", "6c", 0.2265, 0.7735, 0.9839], ["O", "6c", 0.4096, 0.5904, 0.3351], ["O", "12d", 0.0724, 0.3738, 0.685]], "relaxed_in": "r²SCAN", "starting_structure": "a measured one from the Crystallography Open Database"}, "ground_state": {"method": "r²SCAN", "program": "dft", "energy_above_hull_meV_per_atom": 0, "magnetic_order": "none"}, "notes_on_the_results": {"notes": ["The zone's boundary is listed only where a wave doubles the cell. The softest mode there has 70% of its kinetic energy on La and 21% on O, and moves the atoms mostly perpendicular to c. La moves furthest."]}, "run_times": {"this_property": ["r²SCAN single point, 138 runs: from 28 s (52 atoms, 48 k-points) to 2.6 min (104 atoms, 24 k-points) on 16 vCPUs (AMD EPYC), summing to 3.3 h.", "r²SCAN DFPT permittivity and Born charges with their ground state (52 atoms, 36 k-points, further k-points of its own for the field's response): 40 s on 16 vCPUs (AMD EPYC).", "phonopy, phonon spectrum and thermal properties from given force constants (52 atoms): 10 s on 4 vCPUs (AMD EPYC).", "phonopy, phonon density of states from given force constants (52 atoms): 4 s on 4 vCPUs (AMD EPYC).", "phonopy, phonon dispersion from given force constants (52 atoms): 3 s on 4 vCPUs (AMD EPYC).", "Together these used 53 vCPU-hours."]}}